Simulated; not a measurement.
{"formula": "ZnInF4", "space_group": "P1", "property": "Bader charges", "method": {"name": "r²SCAN, with Bader's analysis of the density", "program": "our DFT code", "known_error": "In our tests on over 100 crystals, our DFT code's and VASP's mean charges of an element differed by 0.01 e in the median, and by about 0.3 e at most, in perchlorates, where our DFT code's match a calculation with all the electrons."}, "notes": ["Sites are numbered by element in the order of the structure's list, and are given only where an element's atoms differ by 0.05 e or more.", "A Bader charge is not an oxidation state: in a salt it's usually smaller, and in an alloy it also counts how the atoms share the space.", "Our own script averages the atoms' charges, and gives any maximum of the density on a bond between two like atoms of a non-metal or metalloid to those atoms.", "The remaining notes are on the crystal's structure and ground state.", "The gap of a halide in r²SCAN is typically 25 to 35% too narrow, by our tests."], "values": {"mean_charges_e": {"Zn": 1.52, "In": 1.57, "F": -0.77}, "charges_of_unlike_sites_e": {"In1": 1.63, "In2": 1.51}, "mean_basin_volumes_Å3": {"Zn": 9.0, "In": 15.6, "F": 12.5}}, "structure": {"cell": {"a": 4.912, "b": 4.984, "c": 6.751, "alpha": 110.52, "beta": 101.36, "gamma": 95.63}, "sites": [["Zn", "1a", 0, 0, 0], ["Zn", "1a", 0.4452, 0.4657, 0.9308], ["In", "1a", 0.2564, 0.7707, 0.4523], ["In", "1a", 0.7116, 0.1981, 0.5235], ["F", "1a", 0.087, 0.0814, 0.7273], ["F", "1a", 0.2542, 0.3908, 0.1688], ["F", "1a", 0.3207, 0.4876, 0.6249], ["F", "1a", 0.3525, 0.8372, 0.0688], ["F", "1a", 0.6556, 0.1571, 0.9277], ["F", "1a", 0.8235, 0.5838, 0.8335], ["F", "1a", 0.8379, 0.5246, 0.4128], ["F", "1a", 0.9407, 0.9585, 0.2827]], "relaxed_in": "r²SCAN", "starting_structure": "a calculated one from the Alexandria database"}, "ground_state": {"method": "r²SCAN", "program": "our DFT code", "energy_above_hull_meV_per_atom": 54, "magnetic_order": "none"}, "run_times": {"this_property": ["Our DFT code, r²SCAN single point with Bader charges (12 atoms, 280 k-points): 14 s on 16 vCPUs (AMD EPYC)."]}}